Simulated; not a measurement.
{"reaction": "Hf(OtBu)4 → Hf(OtBu)3 + OtBu", "what": "Loss of OtBu from tetrakis(tert-butoxo)hafnium as a radical, in the gas", "ligands": {"OtBu": "tert-butoxo"}, "about": "Each species is calculated as one uncharged molecule in vacuum, in its lowest form found, whatever its form in a real solid, liquid or vapour. Molecules are chosen to fill series, and some have never been made.", "series": ["Loss of OtBu from M(OtBu)4 as a radical, in the gas", "Loss of X from HfX4 as a radical, in the gas", "Loss of OtBu from Hf(OtBu)3Z as a radical, in the gas", "Loss of OtBu from Hf(OtBu)Z3 as a radical, in the gas", "Loss of OtBu from Hf(OtBu)ₙCp₄₋ₙ as a radical, in the gas"], "method": {"program": "The DFT code, in Gaussian basis sets, with all electrons and scalar relativity (X2C).", "structures": "Shapes, conformers and spins were searched with the learned potential OrbMol-v2. The lowest few of each spin were then relaxed in PBE0-D3(BJ), which also gave the harmonic vibrations. That used x2c-TZVPPall on C and H, and the energies' basis on other atoms.", "energies": "Single points on those structures, each with a search for lower electronic states, in x2c-TZVPPall (quadruple zeta from K on) with added diffuse functions, and with no counterpoise correction. Open shells are unrestricted, and so is a singlet where that lowers it. Each species has the spin that is lowest in ωB97M-V, which is the main method. ωB97M(2) is a double hybrid. Its second-order term can fail badly for a partly filled d shell, above all in the first row.", "thermal_terms": "An ideal gas at 1 bar, of rigid rotors with PBE0-D3(BJ)'s unscaled harmonic vibrations. The entropy of modes under about 100 cm⁻¹ is damped by Grimme's formula. Only one conformer counts, so entropies and free energies of floppy molecules are rough. All the methods share these terms, and the spin–orbit shift.", "charges_and_bond_orders": "Intrinsic charges and spin populations come from the DFT code's own form of intrinsic atomic orbitals, and bond orders are Wiberg–Mayer indices in similar orbitals.", "spin_orbit_coupling": "Its shift is that of self-consistent two-component PBE0, in a triple-zeta basis with spin–orbit core potentials on heavy atoms. A light degenerate radical has its first-order lowering instead, and a free F, Cl or Br atom has its hydride's shift plus that lowering (an atom's from the DFT code's built-in PBE atom)."}, "check_against_measurements": "This reaction counts as unchecked, as the check had too few cases like it. On 30 measured transition metals' bond enthalpies (nearly all to F, Cl or methyl, and none of them to Zr or Hf), ωB97M-V is off by a mean of 18 kJ/mol (4.8%), and passes the marks that were set beforehand.", "check_of_the_search": "Of 139 random reactions that were searched again, with 2.5 times the effort and other random starts, 0 of 263 species and 2 of 32 saddles came out over 4 kJ/mol lower. The largest fall in a barrier was 41 kJ/mol (13%). The reaction enthalpies moved by a mean of 0.1 kJ/mol (0.04%). That leaves out 1 whose repeat hadn't ended.", "products_less_reactants": {"enthalpy_at_298_K_kJ_per_mol": {"ωB97M-V": 503.2, "PBE0-D3(BJ)": 482.9, "r²SCAN-D4": 475.2, "ωB97M(2)": 504.0}, "agreement": "The 4 values agree on its sign. They span 29 kJ/mol, or 6% of ωB97M-V's.", "its_parts_kJ_per_mol": {"ωB97M-V electronic energy": 512.0, "spin–orbit shift": -0.8, "PBE0-D3(BJ) zero-point energy": -7.4, "heating to 298 K": -0.6}, "PBE0-D3(BJ)_entropy_at_298_K_J_per_mol_K": 181, "ωB97M-V_Gibbs_energy_at_1_bar_kJ_per_mol": {"298 K": 449, "500 K": 410, "700 K": 370}, "D3(BJ)_dispersion's_part_of_PBE0's_value_kJ_per_mol": 22.1}, "the_broken_bond_in_PBE0-D3(BJ)": {"ligand": "OtBu", "distances_Å": {"Hf–O": 1.918}, "bond_order": 0.97, "relaxed_force_constant_N_per_m": 389, "ligand's_intrinsic_charge_e": -0.39, "ligand's_Bader_charge_e": -0.67, "electronic_energy_to_part_the_unrelaxed_fragments_kJ_per_mol": 517, "their_relaxation_afterwards_kJ_per_mol": {"the rest": -20, "the ligand": -5}}, "ceilings_on_the_rate": {"method": "A rough ceiling, as no path was searched: the equilibrium constant, times the rate at which the two products would rejoin if every collision of hard spheres 5 Å across did so, and at most kT/h. A barrier to rejoining, a change of spin or the need to line up makes the real rate lower, perhaps by powers of ten. It's the forward rate alone, in the high-pressure limit, so a small molecule at a reactor's pressure can be far slower, and a surface far faster. The rates aren't checked against measurements, and an error of 10 kJ/mol changes one 8-fold at 300 °C. The methods share their entropies, whose error can be tenfold too, and isn't in the spread.", "200 °C": {"log10_of_the_rate_per_s": {"ωB97M-V": -36.1, "PBE0-D3(BJ)": -33.9, "r²SCAN-D4": -33.0, "ωB97M(2)": -36.2}, "spread_across_methods_in_powers_of_ten": 3.2, "in_ωB97M-V": {"set_by": "the products' parting", "ΔH_kJ_per_mol": 501, "log10_of_the_prefactor_of_exp(−ΔH/RT)_per_s": 19.2}}, "300 °C": {"log10_of_the_rate_per_s": {"ωB97M-V": -26.4, "PBE0-D3(BJ)": -24.5, "r²SCAN-D4": -23.8, "ωB97M(2)": -26.4}, "spread_across_methods_in_powers_of_ten": 2.6, "in_ωB97M-V": {"set_by": "the products' parting", "ΔH_kJ_per_mol": 500, "log10_of_the_prefactor_of_exp(−ΔH/RT)_per_s": 19.2}}, "400 °C": {"log10_of_the_rate_per_s": {"ωB97M-V": -19.5, "PBE0-D3(BJ)": -17.9, "r²SCAN-D4": -17.3, "ωB97M(2)": -19.6}, "spread_across_methods_in_powers_of_ten": 2.2, "in_ωB97M-V": {"set_by": "the products' parting", "ΔH_kJ_per_mol": 499, "log10_of_the_prefactor_of_exp(−ΔH/RT)_per_s": 19.2}}}, "species": [{"species": "Hf(OtBu)4", "name": "tetrakis(tert-butoxo)hafnium", "formula": "C16H36HfO4", "spin": "singlet", "starts_relaxed": {"by the learned potential": 48, "by DFT, until clearly higher": 2}, "in_PBE0-D3(BJ)": {"bonds_to_the_centre": [{"ligand": "OtBu", "count": 4, "distances_Å": {"Hf–O": 1.914}, "bond_order": 0.98, "relaxed_force_constant_N_per_m": 406, "ligand's_intrinsic_charge_e": -0.38}], "angles_degrees": {"O–Hf–O": [109, 110]}, "centre's_charge_e": {"intrinsic": 1.53, "Bader": 2.68}, "dipole_moment_D": 0.4, "highest_filled_level_eV": -7.34, "orbital_gap_eV": 6.98, "zero_point_energy_kJ_per_mol": 1314.9, "entropy_at_298_K_J_per_mol_K": 841, "strongest_harmonic_infrared_bands_[cm⁻¹,km/mol]": [[1078, 1218], [1232, 1232], [3045, 191], [3130, 214], [3134, 421]], "atoms_Å": "Hf 0.000 0.000 0.000; C 1.222 -3.843 0.544; C 1.893 -2.708 -0.216; C 2.101 -3.090 -1.675; C 3.221 -2.341 0.434; O 1.053 -1.589 -0.169; H 1.047 -3.549 1.581; H 0.259 -4.082 0.089; H 1.841 -4.742 0.538; H 2.556 -2.261 -2.220; H 1.142 -3.322 -2.143; H 2.751 -3.963 -1.765; H 3.061 -2.038 1.471; H 3.682 -1.507 -0.098; H 3.912 -3.185 0.422; C -3.857 -0.932 1.239; C -2.553 -0.692 1.987; C -2.130 -1.948 2.737; C -2.697 0.480 2.948; O -1.559 -0.377 1.051; H -4.135 -0.040 0.674; H -3.741 -1.760 0.537; H -4.668 -1.173 1.929; H -2.882 -2.241 3.472; H -1.186 -1.775 3.258; H -1.989 -2.774 2.037; H -1.748 0.670 3.454; H -3.459 0.279 3.703; H -2.979 1.382 2.402; C 3.173 1.694 1.872; C 1.826 2.311 1.518; C 2.011 3.485 0.566; C 1.094 2.753 2.777; O 1.050 1.339 0.875; H 3.031 0.835 2.531; H 3.816 2.416 2.378; H 3.679 1.351 0.968; H 1.041 3.902 0.291; H 2.513 3.155 -0.345; H 2.610 4.274 1.026; H 1.660 3.517 3.315; H 0.944 1.901 3.443; H 0.116 3.163 2.519; C -0.053 0.164 -4.022; C -0.754 1.090 -3.037; C -2.258 1.088 -3.280; C -0.198 2.504 -3.146; O -0.516 0.620 -1.740; H 1.021 0.152 -3.827; H -0.215 0.489 -5.052; H -0.432 -0.854 -3.916; H -2.654 0.077 -3.172; H -2.495 1.449 -4.282; H -2.756 1.731 -2.552; H 0.874 2.503 -2.943; H -0.361 2.916 -4.144; H -0.684 3.156 -2.418"}}, {"species": "Hf(OtBu)3", "name": "tris(tert-butoxo)hafnium", "formula": "C12H27HfO3", "spin": "doublet", "⟨S²⟩_in_ωB97M-V": 0.751, "starts_relaxed": {"by the learned potential": 48, "by DFT, until clearly higher": 2}, "in_PBE0-D3(BJ)": {"bonds_to_the_centre": [{"ligand": "OtBu", "count": 3, "distances_Å": {"Hf–O": 1.909}, "bond_order": 1.02, "relaxed_force_constant_N_per_m": 410, "ligand's_intrinsic_charge_e": -0.37}], "angles_degrees": {"O–Hf–O": [120]}, "centre's_charge_e": {"intrinsic": 1.11, "Bader": 2.06}, "centre's_intrinsic_spin_population": 1.03, "dipole_moment_D": 0.19, "highest_filled_level_eV": -4.36, "orbital_gap_eV": 3.13, "zero_point_energy_kJ_per_mol": 986.3, "entropy_at_298_K_J_per_mol_K": 699, "strongest_harmonic_infrared_bands_[cm⁻¹,km/mol]": [[1073, 922], [1229, 884], [3047, 158], [3132, 199], [3135, 242]], "atoms_Å": "Hf 0.000 0.000 0.000; C 1.942 -2.710 -2.355; C 0.536 -2.139 -2.471; C 0.379 -1.363 -3.772; C -0.500 -3.251 -2.383; O 0.329 -1.256 -1.399; H 2.056 -3.241 -1.409; H 2.150 -3.405 -3.171; H 2.679 -1.905 -2.388; H 1.107 -0.551 -3.815; H -0.622 -0.932 -3.834; H 0.532 -2.012 -4.637; H -1.507 -2.832 -2.438; H -0.377 -3.966 -3.199; H -0.400 -3.784 -1.436; C -1.343 -2.372 3.002; C -0.597 -1.048 3.087; C -1.455 0.006 3.772; C 0.723 -1.225 3.824; O -0.317 -0.612 1.782; H -2.274 -2.244 2.447; H -0.733 -3.115 2.484; H -1.582 -2.752 3.997; H -1.698 -0.290 4.795; H -0.925 0.960 3.805; H -2.387 0.149 3.222; H 0.555 -1.565 4.848; H 1.345 -1.961 3.312; H 1.266 -0.279 3.856; C -1.424 3.800 -0.027; C -0.217 3.219 -0.750; C 1.057 3.930 -0.318; C -0.399 3.316 -2.258; O -0.104 1.863 -0.403; H -2.330 3.266 -0.319; H -1.552 4.857 -0.265; H -1.299 3.700 1.053; H 1.922 3.490 -0.817; H 1.196 3.832 0.761; H 1.015 4.992 -0.568; H -1.299 2.780 -2.564; H -0.491 4.357 -2.576; H 0.457 2.872 -2.770"}}, {"species": "OtBu", "name": "tert-butoxyl radical", "formula": "C4H9O", "smiles": "CC(C)(C)[O]", "spin": "doublet", "⟨S²⟩_in_ωB97M-V": 0.754}], "run_times": ["search over shapes, conformers and spins, with the learned potential OrbMol-v2, 3 runs (14 to 57 atoms): 17 to 777 s each on 4 vCPUs (AMD EPYC, Intel Xeon).", "PBE0-D3(BJ) relaxations and vibrations, in the DFT code (57 atoms): 960 s on 32 vCPUs (AMD EPYC).", "single points in four functionals, with PBE0's charges and bond orders, in the DFT code (57 atoms): 280 s on 32 vCPUs (AMD EPYC).", "PBE0-D3(BJ) relaxations and vibrations, in the DFT code (43 atoms): 3,820 s on 16 vCPUs (AMD EPYC).", "single points in four functionals, with PBE0's charges and bond orders, in the DFT code (43 atoms): 373 s on 16 vCPUs (AMD EPYC).", "PBE0-D3(BJ) relaxations and vibrations, in the DFT code (14 atoms): 50 s on 4 vCPUs (AMD EPYC).", "single points in four functionals, with PBE0's charges and bond orders, in the DFT code (14 atoms): 85 s on 4 vCPUs (AMD EPYC).", "PBE0 single points without and with spin–orbit coupling, in the DFT code, 2 runs (43 to 57 atoms): 39 to 172 s each on 16 vCPUs (AMD EPYC).", "PBE0 single points without and with spin–orbit coupling, in the DFT code (14 atoms): 50 s on 4 vCPUs (AMD EPYC).", "PBE0-D3(BJ) single points of the two unrelaxed fragments, in the DFT code (43 atoms): 29 s on 16 vCPUs (AMD EPYC)."]}